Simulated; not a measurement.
{"formula": "Na2PbUSe4", "space_group": "P2/m", "property": "altermagnetism and spin splitting", "method": {"name": "r²SCAN+rVV10", "program": "dft", "known_error": "Its classing of a given order agreed with a second analysis for all 137 antiferromagnets in our tests, so it is as sure as the calculated order and structure."}, "notes": ["These values belong to the calculated collinear order, which may well not be the real one, and another order would have others.", "The values leave out spin–orbit coupling.", "The remaining notes are on the crystal's structure and ground state.", "A partly filled 5f shell has several states in r²SCAN, and a calculation can end in one that is up to 0.1 eV per atom above the lowest, with another gap and another ranking of the magnetic orders.", "The moments on uranium are the spins alone, without the orbital moment, which opposes the spin and is usually as large or larger. The real moments on uranium, and their order, may be quite different, or they may vanish.", "r²SCAN puts the filled 5f levels of uranium too high and the empty ones too low, so the real gap may be much wider than r²SCAN's.", "r²SCAN+rVV10 can choose the wrong magnetic order, or give one to a crystal that really has none."], "caution": "The crystal's structure or ground state is in some doubt; see the notes after the results.", "structure": {"cell": {"a": 7.207, "b": 4.244, "c": 7.431, "beta": 109.41}, "sites": [["Na", "1a", 0, 0, 0], ["Na", "1f", 0, 0.5, 0.5], ["Pb", "1e", 0.5, 0.5, 0], ["U", "1g", 0.5, 0, 0.5], ["Se", "2m", 0.2612, 0, 0.7295], ["Se", "2n", 0.264, 0.5, 0.2688]], "relaxed_in": "r²SCAN+rVV10", "starting_structure": "a calculated one from the Alexandria database"}, "values": {"is_altermagnet": false, "largest_spin_moment_within_a_sphere_μB": 2.01}, "ground_state": {"method": "r²SCAN+rVV10", "program": "dft", "energy_above_hull_meV_per_atom": 15, "magnetic_order": "antiferromagnetic", "kind_of_order_is_decided_in_this_method": false}, "notes_on_the_results": {"notes": ["In the calculated order, spins are parallel out to 4.24 Å, and opposed in all of the U–U pairs at 7.21 Å and in all at 7.43 Å. The real crystal's pattern can be another.", "It isn't an altermagnet, since a translation takes one spin's atoms to the other's, which makes the two spins' bands the same at every k-point. None of the orders that were searched is one.", "The remaining notes are on the crystal's structure and ground state.", "The magnetic order is undecided, since the lowest states are too close to rank with confidence.", "The gap depends on the order: in r²SCAN+rVV10 and on the same k-points, another state, with a net moment of 2.0 μB per formula unit, has a gap that is 0.08 eV narrower."]}}